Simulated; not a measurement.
{"formula": "Y2MgF8", "space_group": "C2/m", "property": "dielectric response", "method": {"name": "r²SCAN perturbation theory, at 0 K", "program": "dft", "known_error": "In our tests against measurements, in r²SCAN, electronic permittivities of main-group and closed-shell compounds were typically 4% too high (65 crystals), and static ones under 20 were 4% off (85, mostly measured at room temperature)."}, "notes": ["The indices and the reflectance, at normal incidence, hold well below the gap and above the vibrations, and the polarisability is by Clausius and Mossotti's relation. A single permittivity is a mean over directions, and the single index and the reflectance follow from the mean electronic permittivity. The principal indices are listed lowest first, and the birefringence is their spread.", "Tensors have x along a and y in the plane of a and b, and a Born tensor is that of the atom at its site's listed position, with a row for each direction of the field. An element's sites are numbered in the structure's order.", "The listed frequencies are harmonic, at Γ and transverse, with each degenerate set given once. Stability away from Γ wasn't calculated.", "The remaining notes are on the crystal's structure and ground state.", "The gap of a halide in r²SCAN is typically 25 to 35% too narrow, by our tests."], "caution": "The crystal's structure or ground state is in some doubt; see the notes after the results.", "values": {"static_permittivity": 8.29, "electronic_permittivity": 2.26, "ionic_permittivity": 6.03, "refractive_index": 1.5, "principal_refractive_indices": [1.482, 1.504, 1.519], "birefringence": 0.037, "reflectance_below_the_gap": 0.04, "electronic_polarisability_Å3_per_formula_unit": 10.0, "static_permittivity_tensor": [[6.7, 0, -0.24], [0, 8.13, 0], [-0.24, 0, 10.0]], "electronic_permittivity_tensor": [[2.31, 0, 0], [0, 2.26, 0], [0, 0, 2.2]], "born_charges_e": [{"site": "Y", "mean": 3.6, "tensor": [[3.77, 0, -0.03], [0, 3.71, 0], [-0.06, 0, 3.33]]}, {"site": "Mg", "mean": 2.17, "tensor": [[2.33, 0, 0.02], [0, 2.02, 0], [0.11, 0, 2.16]]}, {"site": "F1", "mean": -1.13, "tensor": [[-1.71, 0, 0.33], [0, -0.76, 0], [0.36, 0, -0.93]]}, {"site": "F2", "mean": -1.22, "tensor": [[-1.48, 0, 0.1], [0, -0.69, 0], [0.11, 0, -1.48]]}, {"site": "F3", "mean": -1.17, "tensor": [[-0.87, 0.06, -0.2], [0.06, -1.63, -0.03], [-0.23, 0, -0.99]]}], "infrared_active_frequencies_cm-1": [126, 147, 185, 193, 231, 247, 278, 285, 312, 312, 359, 401, 404, 470, 606], "permittivity_that_each_adds": [0.16, 1.4, 1.15, 0.86, 0.0, 0.95, 0.2, 0.17, 0.26, 0.0, 0.13, 0.04, 0.47, 0.07, 0.17], "other_optical_frequencies_cm-1": [113, 128, 134, 147, 205, 221, 251, 268, 296, 313, 341, 355, 414, 454, 576], "highest_polar_longitudinal_frequency_cm-1": 693}, "structure": {"cell": {"a": 9.401, "b": 7.015, "c": 4.549, "beta": 108.85}, "sites": [["Y", "4i", 0.3238, 0, 0.6205], ["Mg", "2a", 0, 0, 0], ["F", "4i", 0.1328, 0, 0.7631], ["F", "4i", 0.4191, 0, 0.2003], ["F", "8j", 0.1432, 0.1909, 0.2663]], "relaxed_in": "r²SCAN", "starting_structure": "a calculated one from the Alexandria database"}, "ground_state": {"method": "r²SCAN", "program": "dft", "energy_above_hull_meV_per_atom": 41, "magnetic_order": "none"}, "notes_on_the_results": {"notes": ["Of the 6.03 that the ions add to the mean permittivity, 1.40 comes from the vibration at 147 cm⁻¹ (kinetic energy 74% F and 24% Y), 1.15 from that at 185 cm⁻¹ (77% F and 19% Y) and 0.95 from that at 247 cm⁻¹ (66% F and 32% Y). The lowest vibration that adds 0.1 or more is at 126 cm⁻¹ (93% F), and adds 0.16. The polar vibrations' mean frequency, weighted by what each adds and taken over inverse squares, is 194 cm⁻¹.", "The lowest optical vibration's kinetic energy is 88% F and 12% Y, and the highest one's 69% F and 30% Mg.", "The structure's symmetry forbids piezoelectricity.", "The remaining notes are on the crystal's structure and ground state.", "Learned potentials relaxed some other structures of this formula and put them higher, and DFT didn't calculate them, so one may still be lower."]}, "run_times": {"this_property": ["r²SCAN DFPT Γ-point phonons, permittivity and Born charges with their ground state (11 atoms, 75 k-points, further k-points of its own for the field's response): 37 s on 16 vCPUs (Intel Xeon)."]}}